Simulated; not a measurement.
{"material": "P6₄22 TaSi₂(10-10) on Pm-3m YB₆(110)", "family": "joints between two conductors", "design": {"substrate": "YB6", "film": "TaSi2", "fit": 1}, "method": "One abrupt interface between two stoichiometric slabs in vacuum, at 0 K, with the film strained to the substrate. Indices are on the axes of each space group's standard setting. Each crystal was relaxed beforehand in r²SCAN+rVV10 in VASP. The learned potential PET-MAD ranked its faces and endings, and with D3 chose the arrangement, and but for magnetic metals and some other magnets set the film's thinning and inner displacements and each slab's far face, which DFT holds as they are. r²SCAN+rVV10 in our DFT code (PAW, 480 eV, dipole correction) relaxed up to 6 Å on each side of the interface, and the same atoms of each slab alone, for up to three pairs of endings. The values are those of the pair with the highest work of separation less the cost of its two cuts, which is the potential's less what the bare slabs gain in DFT.", "check_against_measurements": {"summary": "The works were compared with published values for 30 pairs. The 6 pairs of solid elements, whose values rest on estimated surface energies, were 0.27 J/m² off (root mean square), but the 24 of a metal on a carbide, nitride or boride, mostly measured as liquid drops and then raised by 28% (the median by which the solid metals' calculated surface energies exceed their liquids' measured surface tensions), were 1.3 J/m² too high on average, and their differences hardly beat predicting none (1.15 against 1.26 J/m²). The work functions of 41 faces, nearly all of elements, were 0.31 eV off, and 0.11 eV too low on average. Works between other compounds, and the distance, are unchecked. About a fifth of the library was added after this comparison: most of its magnets, ordered alloys and semimetals, every crystal of over 24 atoms, and those with Pr, Nd or a noble gas.", "properties": {"work of separation": {"bar": "missed, with an error in a change of 1.18 J/m², against a bar of 0.45 and 1.44 for predicting no change", "least_change_taken_as_resolved": "1.45 J/m²"}, "contact potential": {"bar": "missed, with an error in a change of 0.41 eV, against a bar of 0.30 and 0.82 for predicting no change", "least_change_taken_as_resolved": "0.45 eV"}}}, "warnings": ["Nothing tests how far the two crystals would react in time, or whether this interface could be grown. Other faces, endings or oxygen contents can give very different values."], "substrate": {"formula": "YB6", "space_group": "Pm-3m", "lattice_lengths_A": [4.086, 4.086, 4.086], "face": "(110)", "cells_in_the_ending": 1, "outer_planes_before_relaxing": "B₂, B₂ at 1.1 Å, YB₂ at 2.0 Å, B₂ at 2.9 Å", "on_the_relaxed_bare_face": "each element's outermost atom lies at a depth of 0.0 Å for B and 1.6 Å for Y", "bare_work_function_eV": 5.51}, "film": {"formula": "TaSi2", "space_group": "P6_422", "lattice_lengths_A": [4.767, 4.767, 6.553], "face": "(10-10)", "cells_in_the_ending": 1, "outer_planes_before_relaxing": "Ta, Si₂ at 0.7 Å, Si at 1.3 Å, Ta₂ at 2.1 Å", "on_the_relaxed_bare_face": "each element's outermost atom lies at a depth of 0.0 Å for Ta and 0.4 Å for Si", "note": "The lattice lengths are the unstrained crystal's, and the bare levels the strained film's.", "bare_work_function_eV": 3.8}, "fit": "3 cells of TaSi₂(10-10) on 4 of YB₆(110), with [1-21-3] along [001], in 94.4 Å² and 193 atoms; the film is strained by +1.8% and −1.0% in the plane and −0.1% along its normal", "values": {"work_of_separation_J_per_m2": 3.15, "shortest_distance_across_A": 1.99, "contact_potential_eV": -1.71}, "standard_errors": {}, "definitions": {"work_of_separation_J_per_m2": "The energy to part the interface into two relaxed slabs, with the film still strained.", "shortest_distance_across_A": "The shortest distance between an atom of the substrate and one of the film.", "contact_potential_eV": "The film's work function less the substrate's, on the bare faces that join."}, "search": ["the learned potential PET-MAD, with D3's dispersion, relaxed 32 placings of 4 pairs of endings, and has a work of separation of 3.20 J/m² for this one", "YB₆ ends, before relaxing and in one cell of its face, in B₂, B₂ at 1.1 Å, YB₂ at 2.0 Å, B₂ at 2.9 Å", "TaSi₂ ends, before relaxing and in one cell of its face, in Ta, Si₂ at 0.7 Å, Si at 1.3 Å, Ta₂ at 2.1 Å", "TaSi₂ is chiral, and the search may have laid it in either hand"], "other_endings": ["in the same DFT with TaSi₂ ending in Si₂, Si at 0.7 Å, Ta₂ at 1.4 Å, Si at 2.2 Å, which ranks 0.53 J/m² behind: contact potential −1.03 eV and work of separation 2.61 J/m², with a bare work function of 4.48 eV for TaSi₂ and Si–B nearest across (its joined cell's furthest atom, of B, moved 0.72 Å)", "in the same DFT with YB₆ ending in YB₂, B₂ at 0.9 Å, B₂ at 2.0 Å, YB₂ at 2.9 Å, which ranks 0.62 J/m² behind: contact potential +0.19 eV and work of separation 2.53 J/m², with a bare work function of 3.61 eV for YB₆ and Si–B nearest across (its joined cell's furthest atom, of B, moved 0.77 Å)"], "bonding": "shortest distance across 1.99 Å (Si–B, the film's atom first); contacts within 1.17 times their covalent radii and 0.7 Å of both atoms' shortest: Si–B 8.5 per nm² at 1.99–2.27 Å, Ta–B 20.1 per nm² at 2.26–2.79 Å", "structure": {"cell_A": [[8.172, 0.0, 0.0], [0.0, 11.557, 0.0], [0.0, 0.0, 35.84]], "symbols": "Y B B B B B B Y B B B B B B Y B B B B B B Y B B B B B B Y B B B B B B Y B B B B B B Y B B B B B B Y B B B B B B Y B B B B B B Y B B B B B B Y B B B B B B Y B B B B B B Y B B B B B B Y B B B B B B Y B B B B B B Y B B B B B B Si Si Si Ta Ta Si Si Si Ta Si Si Si Ta Ta Si Si Si Ta Si Si Si Ta Ta Si Si Si Ta Si Si Si Ta Ta Si Si Si Ta Si Si Si Ta Ta Si Si Si Ta Si Si Si Ta Ta Si Si Si Ta Si Si Si Ta Ta Si Si Si Ta Si Si Si Ta Ta Si Si Si Ta Si Si Si Ta Ta Si Si Si Ta", "substrate_atoms": 112, "positions_from_the_learned_potential_A": [[8.16, 0.01, 6.93], [3.31, 2.89, 6.67], [0.75, 2.88, 6.67], [2.03, 1.97, 7.21], [2.03, 3.8, 7.21], [2.03, 0.89, 8.47], [2.03, 4.89, 8.47], [0.03, 2.88, 9.3], [3.26, 11.56, 9.38], [0.81, 11.56, 9.39], [2.04, 4.9, 10.22], [2.04, 0.88, 10.22], [2.04, 3.76, 11.36], [2.04, 2.02, 11.36], [8.12, 0.06, 12.38], [3.27, 2.88, 12.22], [0.81, 2.88, 12.22], [2.05, 2.01, 13.09], [2.04, 3.75, 13.08], [2.02, 0.87, 14.27], [2.06, 4.9, 14.21], [0.1, 2.96, 14.99], [3.21, 11.51, 15.13], [0.76, 0.06, 15.16], [1.95, 4.84, 15.92], [2.03, 0.87, 16.03], [1.76, 3.65, 17.13], [1.79, 1.96, 17.27], [8.16, 5.79, 6.93], [3.31, 8.66, 6.67], [0.75, 8.66, 6.67], [2.03, 7.75, 7.21], [2.03, 9.58, 7.21], [2.03, 6.67, 8.47], [2.03, 10.66, 8.47], [0.03, 8.66, 9.3], [3.26, 5.78, 9.38], [0.81, 5.78, 9.39], [2.04, 10.68, 10.22], [2.04, 6.65, 10.22], [2.04, 9.54, 11.36], [2.04, 7.8, 11.36], [0.01, 5.87, 12.29], [3.28, 8.7, 12.22], [0.82, 8.65, 12.23], [2.09, 7.8, 13.08], [2.02, 9.54, 13.1], [2.13, 6.62, 14.2], [1.96, 10.68, 14.27], [0.08, 8.77, 15.28], [3.32, 5.69, 15.1], [0.83, 5.85, 15.02], [1.97, 10.69, 16.04], [2.12, 6.68, 15.92], [2.18, 9.55, 17.27], [2.28, 7.86, 17.08], [4.07, 0.01, 6.93], [7.4, 2.89, 6.67], [4.84, 2.88, 6.67], [6.12, 1.97, 7.21], [6.12, 3.8, 7.21], [6.12, 0.89, 8.47], [6.12, 4.89, 8.47], [4.11, 2.88, 9.3], [7.35, 11.56, 9.38], [4.89, 11.56, 9.39], [6.12, 4.9, 10.22], [6.12, 0.88, 10.22], [6.13, 3.76, 11.36], [6.13, 2.02, 11.36], [4.06, 11.53, 12.41], [7.35, 2.87, 12.23], [4.89, 2.89, 12.22], [6.09, 2.01, 13.12], [6.14, 3.76, 13.07], [6.03, 0.89, 14.34], [6.17, 4.95, 14.15], [4.13, 2.85, 15.09], [7.28, 0.18, 15.28], [4.83, 11.45, 15.2], [6.25, 4.87, 15.89], [5.87, 0.93, 16.17], [6.37, 3.5, 16.78], [5.32, 2.23, 17.26], [4.07, 5.79, 6.93], [7.4, 8.66, 6.67], [4.84, 8.66, 6.67], [6.12, 7.75, 7.21], [6.12, 9.58, 7.21], [6.12, 6.67, 8.47], [6.12, 10.66, 8.47], [4.11, 8.66, 9.3], [7.35, 5.78, 9.38], [4.89, 5.78, 9.39], [6.12, 10.68, 10.22], [6.12, 6.65, 10.22], [6.13, 9.54, 11.36], [6.13, 7.8, 11.36], [4.16, 5.74, 12.3], [7.36, 8.67, 12.23], [4.9, 8.71, 12.23], [6.11, 7.82, 13.08], [6.16, 9.57, 13.13], [6.11, 6.64, 14.17], [6.13, 10.7, 14.35], [4.06, 8.6, 14.98], [7.38, 5.85, 15.02], [4.96, 5.73, 15.11], [6.11, 10.71, 16.18], [6.18, 6.69, 15.92], [6.84, 9.53, 17.28], [6.11, 8.06, 16.84], [0.19, 11.1, 29.17], [1.17, 7.91, 29.17], [4.76, 9.51, 28.75], [7.22, 9.14, 28.04], [2.3, 9.88, 28.04], [3.4, 7.58, 27.4], [0.92, 7.98, 26.61], [0.43, 11.04, 26.61], [2.03, 5.66, 25.99], [7.26, 9.24, 25.34], [2.25, 9.78, 25.34], [3.4, 7.58, 24.73], [0.45, 11.11, 23.97], [0.9, 7.91, 23.97], [2.04, 5.66, 23.26], [2.29, 9.89, 22.57], [7.22, 9.15, 22.58], [3.4, 7.59, 21.97], [0.45, 11.16, 21.22], [0.86, 7.91, 21.32], [4.73, 9.52, 20.69], [7.19, 9.17, 19.88], [2.23, 9.87, 19.86], [3.43, 7.59, 19.24], [0.96, 7.93, 18.66], [0.29, 10.76, 18.22], [2.18, 5.67, 18.09], [2.91, 3.4, 29.17], [3.9, 0.21, 29.17], [7.48, 1.8, 28.75], [1.78, 1.44, 28.04], [5.02, 2.17, 28.04], [6.12, 11.43, 27.4], [3.65, 0.28, 26.61], [3.15, 3.34, 26.61], [4.76, 9.51, 25.99], [1.82, 1.53, 25.34], [4.98, 2.08, 25.34], [6.12, 11.44, 24.73], [3.17, 3.41, 23.97], [3.62, 0.2, 23.97], [4.75, 9.52, 23.25], [5.02, 2.17, 22.58], [1.77, 1.43, 22.55], [6.13, 11.44, 21.94], [3.2, 3.4, 21.25], [3.59, 0.19, 21.28], [7.53, 1.8, 20.65], [1.81, 1.48, 19.79], [5.06, 2.12, 19.89], [6.13, 11.43, 19.13], [3.68, 0.21, 18.61], [3.51, 3.17, 18.18], [4.64, 9.48, 18.0], [5.64, 7.25, 29.17], [6.62, 4.06, 29.17], [2.04, 5.65, 28.75], [4.5, 5.29, 28.04], [7.75, 6.03, 28.04], [0.67, 3.73, 27.4], [6.37, 4.13, 26.61], [5.87, 7.19, 26.61], [7.48, 1.8, 25.99], [4.54, 5.38, 25.34], [7.7, 5.93, 25.34], [0.67, 3.73, 24.73], [5.89, 7.26, 23.97], [6.34, 4.05, 23.97], [7.49, 1.81, 23.24], [7.74, 6.02, 22.59], [4.49, 5.29, 22.58], [0.69, 3.72, 21.94], [5.91, 7.29, 21.31], [6.33, 4.03, 21.3], [2.04, 5.65, 20.74], [4.49, 5.29, 19.88], [7.74, 6.02, 19.94], [0.67, 3.81, 19.11], [6.46, 4.17, 18.61], [5.8, 7.16, 18.62], [7.51, 1.83, 17.97]], "relaxed_positions_A": [[8.16, 0.01, 6.93], [3.31, 2.89, 6.67], [0.75, 2.88, 6.67], [2.03, 1.97, 7.21], [2.03, 3.8, 7.21], [2.03, 0.89, 8.47], [2.03, 4.89, 8.47], [0.03, 2.88, 9.3], [3.26, 11.56, 9.38], [0.81, 11.56, 9.39], [2.04, 4.9, 10.22], [2.04, 0.88, 10.22], [2.04, 3.76, 11.36], [2.04, 2.02, 11.36], [8.14, -0.02, 12.11], [3.26, 2.91, 12.24], [0.82, 2.87, 12.23], [2.06, 2.01, 13.11], [2.02, 3.77, 13.09], [2.04, 0.87, 14.3], [2.02, 4.9, 14.31], [0.02, 2.95, 14.94], [3.2, 11.42, 15.16], [0.75, 0.12, 15.18], [1.92, 4.5, 15.94], [2.08, 0.82, 16.06], [1.67, 3.41, 17.24], [1.93, 1.71, 17.47], [8.16, 5.79, 6.93], [3.31, 8.66, 6.67], [0.75, 8.66, 6.67], [2.03, 7.75, 7.21], [2.03, 9.58, 7.21], [2.03, 6.67, 8.47], [2.03, 10.66, 8.47], [0.03, 8.66, 9.3], [3.26, 5.78, 9.38], [0.81, 5.78, 9.39], [2.04, 10.68, 10.22], [2.04, 6.65, 10.22], [2.04, 9.54, 11.36], [2.04, 7.8, 11.36], [-0.09, 5.79, 12.15], [3.27, 8.69, 12.24], [0.82, 8.63, 12.23], [2.07, 7.76, 13.09], [2.0, 9.52, 13.11], [2.11, 6.59, 14.28], [1.93, 10.66, 14.29], [-0.07, 8.61, 15.2], [3.26, 5.67, 15.32], [0.89, 5.85, 15.32], [1.9, 10.68, 16.05], [2.22, 6.99, 15.91], [2.06, 9.73, 17.45], [2.49, 8.1, 17.09], [4.07, 0.01, 6.93], [7.4, 2.89, 6.67], [4.84, 2.88, 6.67], [6.12, 1.97, 7.21], [6.12, 3.8, 7.21], [6.12, 0.89, 8.47], [6.12, 4.89, 8.47], [4.11, 2.88, 9.3], [7.35, 11.56, 9.38], [4.89, 11.56, 9.39], [6.12, 4.9, 10.22], [6.12, 0.88, 10.22], [6.13, 3.76, 11.36], [6.13, 2.02, 11.36], [4.07, 11.56, 12.16], [7.35, 2.85, 12.25], [4.89, 2.9, 12.22], [6.06, 1.99, 13.13], [6.15, 3.75, 13.09], [5.99, 0.88, 14.38], [6.19, 4.96, 14.18], [4.2, 3.0, 15.1], [7.28, 0.23, 15.32], [4.84, 11.37, 15.27], [6.23, 4.87, 15.94], [5.83, 0.95, 16.2], [6.35, 3.44, 16.73], [5.26, 2.21, 17.31], [4.07, 5.79, 6.93], [7.4, 8.66, 6.67], [4.84, 8.66, 6.67], [6.12, 7.75, 7.21], [6.12, 9.58, 7.21], [6.12, 6.67, 8.47], [6.12, 10.66, 8.47], [4.11, 8.66, 9.3], [7.35, 5.78, 9.38], [4.89, 5.78, 9.39], [6.12, 10.68, 10.22], [6.12, 6.65, 10.22], [6.13, 9.54, 11.36], [6.13, 7.8, 11.36], [4.19, 5.78, 12.14], [7.36, 8.67, 12.23], [4.91, 8.71, 12.25], [6.12, 7.82, 13.09], [6.19, 9.58, 13.15], [6.12, 6.62, 14.18], [6.18, 10.72, 14.39], [4.12, 8.55, 14.91], [7.4, 5.86, 15.14], [4.93, 5.72, 15.17], [6.19, 10.73, 16.23], [6.13, 6.72, 15.95], [6.88, 9.55, 17.32], [6.04, 8.17, 16.76], [0.15, 11.2, 29.22], [1.14, 8.01, 29.21], [4.72, 9.6, 28.79], [7.19, 9.24, 28.09], [2.26, 9.98, 28.08], [3.36, 7.68, 27.44], [0.89, 8.08, 26.65], [0.39, 11.14, 26.65], [2.0, 5.76, 26.04], [7.23, 9.34, 25.39], [2.22, 9.88, 25.39], [3.36, 7.68, 24.77], [0.41, 11.21, 24.01], [0.86, 8.01, 24.02], [2.0, 5.75, 23.26], [2.24, 9.98, 22.59], [7.19, 9.25, 22.6], [3.35, 7.68, 21.97], [0.43, 11.26, 21.25], [0.84, 7.99, 21.3], [4.69, 9.63, 20.64], [7.16, 9.27, 19.88], [2.2, 9.94, 19.89], [3.39, 7.65, 19.14], [0.95, 8.05, 18.56], [0.3, 10.88, 18.26], [2.11, 5.73, 17.83], [2.88, 3.5, 29.22], [3.86, 0.31, 29.21], [7.45, 1.9, 28.79], [1.74, 1.53, 28.09], [4.99, 2.27, 28.08], [6.08, 11.53, 27.44], [3.61, 0.38, 26.65], [3.11, 3.43, 26.65], [4.72, 9.61, 26.04], [1.78, 1.63, 25.39], [4.94, 2.18, 25.39], [6.08, 11.54, 24.77], [3.13, 3.51, 24.01], [3.58, 0.3, 24.02], [4.72, 9.61, 23.27], [4.97, 2.26, 22.61], [1.74, 1.53, 22.59], [6.08, 11.54, 21.96], [3.18, 3.54, 21.27], [3.56, 0.25, 21.28], [7.48, 1.88, 20.64], [1.78, 1.6, 19.88], [4.99, 2.21, 19.9], [6.06, 11.53, 19.15], [3.52, 0.38, 18.51], [3.58, 3.37, 18.15], [4.6, 9.61, 17.94], [5.6, 7.35, 29.22], [6.58, 4.16, 29.21], [2.0, 5.75, 28.79], [4.46, 5.39, 28.09], [7.71, 6.12, 28.08], [0.63, 3.83, 27.44], [6.34, 4.23, 26.65], [5.84, 7.29, 26.65], [7.44, 1.9, 26.04], [4.5, 5.48, 25.39], [7.67, 6.03, 25.39], [0.64, 3.83, 24.77], [5.86, 7.36, 24.01], [6.31, 4.15, 24.02], [7.45, 1.91, 23.26], [7.7, 6.12, 22.57], [4.47, 5.39, 22.58], [0.66, 3.83, 21.91], [5.88, 7.41, 21.32], [6.29, 4.1, 21.32], [2.02, 5.75, 20.63], [4.49, 5.39, 19.85], [7.69, 6.15, 19.87], [0.6, 3.93, 19.11], [6.42, 4.18, 18.57], [5.75, 7.33, 18.56], [7.53, 1.88, 17.96]], "largest_force_eV_per_A": 0.037}, "run_times": ["structure search with the learned potential PET-MAD and D3 (193 atoms): 460 s on 16 vCPUs (Intel Xeon).", "r²SCAN+rVV10 relaxation of a slab in our DFT code, 7 runs (81 to 193 atoms): 94 to 867 s each on 16 vCPUs (AMD EPYC, Intel Xeon).", "r²SCAN+rVV10 single point of a slab in our DFT code, 7 runs (81 to 193 atoms): 70 to 356 s each on 16 vCPUs (AMD EPYC, Intel Xeon)."]}